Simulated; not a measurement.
{"formula": "Ba2TbReO6", "space_group": "Fm-3m", "property": "magnetic moments under pressure", "method": {"name": "r²SCAN, from cells of slightly less and more volume with the shape and atoms relaxed, at 0 K", "program": "our DFT code", "known_error": "In our tests of r²SCAN on three strongly magnetic metals, the net moment's fall with pressure was within 12% of the measured one in two of them, but three times too small in YFe₂, and in 29 crystals whose d ln m/d ln V was 1 or more, another meta-GGA found no magnetic order in half, and typically differed by a factor of two in the rest; none of those tests used our PAW files with 4f in the core."}, "notes": ["The values leave out spin–orbit coupling.", "The remaining notes are on the crystal's structure and ground state.", "Tb is calculated as trivalent, with its 4f electrons held in the core, so their moment and levels are left out. Its PAW file is pslibrary's, regenerated with an added f projector that was set by agreement with VASP.", "Without a U, r²SCAN can turn an insulating oxide or halide with moments into a metal.", "The ground state's values with spin–orbit coupling are our DFT code's without it, plus the changes that VASP finds in r²SCAN, since our DFT code can't add it with our PAW files that hold 4f electrons in the core.", "The magnetic orders were compared without spin–orbit coupling, which is strong on Re, and can change which is lowest.", "r²SCAN can give a metal moments that are too large, or that the real one lacks, and can choose the wrong order."], "caution": "The crystal's structure or ground state is in some doubt; see the notes after the results.", "values": {"log_moment_slope_with_log_volume": 0.39, "hydrostatic_bulk_modulus_GPa": 155}, "structure": {"cell": {"a": 8.405}, "sites": [["Ba", "8c", 0.25, 0.25, 0.25], ["Tb", "4a", 0, 0, 0], ["Re", "4b", 0.5, 0.5, 0.5], ["O", "24e", 0.2665, 0, 0]], "relaxed_in": "r²SCAN", "starting_structure": "a calculated one from the Open Quantum Materials Database"}, "ground_state": {"method": "r²SCAN", "program": "our DFT code", "energy_above_hull_meV_per_atom": 0, "magnetic_order_without_4f_moments": "antiferromagnetic"}, "notes_on_the_results": {"notes": ["With 2% less and more volume (steps of 0.02 in ln V), and the shape and atoms relaxed, in the same magnetic order, the pressure changes by +3.25 and −2.96 GPa, which is a bulk modulus of 155 GPa.", "The integral of the spin density's size, which is 0.19 μB per atom, changes by −0.82% when squeezed and by +0.75% when stretched, so d ln m/d ln V is 0.39.", "The remaining notes are on the crystal's structure and ground state.", "The Re ions lie on a symmetry axis and, by a rough count from the net moment, may have their d level partly filled. Uniform strains that split it led to no clearly lower state, but no run started from a Jahn–Teller distortion that alternates from ion to ion. So r²SCAN could have missed a gap that needs such a distortion, or an order of the orbitals or charges.", "Spin–orbit coupling takes the ground state's density of states at the Fermi level from 0.41 to 0.29 per eV per atom."]}, "run_times": {"this_property": ["Our DFT code, r²SCAN relaxation in a fixed cell, 5 runs (20 atoms, 338 k-points, spin-polarised): from 32 s (2 steps) to 59 s (3 steps) on 16 vCPUs (AMD EPYC), summing to 3.5 min."]}}